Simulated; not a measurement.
{"formula": "C10H10CdCl2N2S2", "space_group": "Fdd2", "property": "Bader charges", "method": {"name": "r²SCAN+rVV10, with Bader's analysis of the density", "program": "our DFT code", "known_error": "In our tests on over 100 crystals, our DFT code's and VASP's mean charges of an element differed by 0.01 e in the median, and by about 0.3 e at most, in perchlorates, where our DFT code's match a calculation with all the electrons."}, "notes": ["Sites are numbered by element in the order of the structure's list, and are given only where an element's atoms differ by 0.05 e or more.", "A Bader charge is not an oxidation state: in a salt it's usually smaller, and in an alloy it also counts how the atoms share the space.", "Our own script averages the atoms' charges, and gives any maximum of the density on a bond between two like atoms of a non-metal or metalloid to those atoms.", "The remaining notes are on the crystal's structure and ground state.", "In a crystal of molecules, the gap in r²SCAN+rVV10 was typically 35 to 45% narrower than by G₀W₀ in our tests."], "values": {"mean_charges_e": {"N": -1.34, "H": 0.19, "Cd": 1.03, "C": 0.15, "S": -0.17, "Cl": -0.69}, "charges_of_unlike_sites_e": {"H1": 0.5, "H2": 0.13, "H3": 0.11, "H4": 0.09, "H5": 0.14, "C1": 0.26, "C2": 0.03, "C3": -0.01, "C4": 0.01, "C5": 0.44}, "mean_basin_volumes_Å3": {"N": 13.1, "H": 5.5, "Cd": 19.1, "C": 10.8, "S": 29.9, "Cl": 35.6}}, "structure": {"cell": {"a": 12.744, "b": 27.318, "c": 7.881}, "sites": [["N", "16b", 0.0509, 0.1433, 0], ["H", "16b", 0.0017, 0.334, 0.5606], ["H", "16b", -0.0195, 0.4019, 0.0184], ["H", "16b", -0.0012, 0.3105, 0.0405], ["H", "16b", 0.1051, 0.0247, 0.9499], ["H", "16b", 0.1305, 0.2037, 0.9104], ["Cd", "8a", 0, 0, 0.2745], ["C", "16b", 0.0374, 0.0941, 0.0164], ["C", "16b", 0.0452, 0.3853, 0.0863], ["C", "16b", 0.0553, 0.3345, 0.1], ["C", "16b", 0.1126, 0.0641, 0.9391], ["C", "16b", 0.1307, 0.164, 0.914], ["S", "16b", 0.0719, 0.4257, 0.6239], ["Cl", "16b", 0.0927, 0.2764, 0.6894]], "relaxed_in": "r²SCAN+rVV10", "starting_structure": "a measured one from the Crystallography Open Database"}, "ground_state": {"method": "r²SCAN+rVV10", "program": "our DFT code", "energy_above_hull_meV_per_atom": 205, "magnetic_order": "none"}, "run_times": {"this_property": ["Our DFT code, r²SCAN+rVV10 single point with Bader charges (54 atoms, 75 k-points): 30 s on 16 vCPUs (Intel Xeon)."]}}